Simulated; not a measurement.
{"material": "amorphous Ni₅₉P₁₈Fe₁₇Co₆", "nominal_atomic_percent": {"Co": 6.0, "Fe": 17.0, "Ni": 59.0, "P": 18.0}, "how_its_cells_were_made": "The learned potential PET-OMat-S 1.0 cooled 4 melts of about 100 atoms (starting temperature 1600 to 1800 K) at 18 to 20 K/ps, with its pressure corrected to DFT's, to 45% of their starting temperature, and then to 300 K in a few ps. VASP, in r²SCAN at one k-point, with collinear spin from a ferromagnetic start, then relaxed each glass's atoms and volume at 0 K. So fast a quench leaves more disorder than a real glass has, and the composition may really crystallise or unmix.", "cell": "Number 3 of 4. One cell's values scatter about the glass's.", "atoms_in_the_cell": {"Co": 6, "Fe": 17, "Ni": 59, "P": 18}, "structure": {"method": "A learned potential's quench, relaxed in r²SCAN by VASP.", "cubic_cell_side_angstrom": 10.335, "positions_angstrom": {"Co": [[2.04, 5.03, 5.56], [0.85, 8.37, 0.96], [7.46, 8.09, 10.03], [2.89, 0.03, 6.83], [6.19, 7.62, 7.98], [2.84, 7.26, 10.31]], "Fe": [[8.68, 7.63, 7.8], [9.56, 9.23, 9.62], [1.26, 4.96, 9.52], [5.46, 6.14, 2.54], [0.4, 3.53, 4.71], [6.96, 7.66, 3.69], [5.88, 10.05, 3.67], [3.51, 8.99, 1.48], [7.83, 0.9, 2.7], [8.46, 8.73, 1.77], [6.15, 1.43, 9.15], [3.56, 8.19, 7.95], [4.97, 6.89, 6.08], [2.63, 7.59, 5.63], [0.85, 3.19, 0.91], [9.06, 9.94, 6.72], [7.36, 5.77, 9.34]], "Ni": [[0.69, 0.69, 7.6], [4.23, 1.16, 2.54], [4.26, 2.13, 7.6], [0.88, 7.32, 8.96], [1.8, 9.58, 9.39], [10.33, 3.08, 8.76], [7.34, 4.05, 2.33], [4.26, 4.56, 6.73], [8.33, 3.15, 4.32], [9.54, 5.49, 8.38], [3.87, 0.4, 9.27], [7.34, 9.68, 8.35], [8.75, 4.81, 6.1], [1.93, 2.82, 6.74], [8.42, 5.75, 3.88], [4.17, 2.57, 0.15], [2.06, 7.8, 3.28], [9.48, 6.88, 0.08], [2.02, 4.53, 3.03], [9.12, 7.81, 5.29], [8.82, 2.18, 0.67], [7.4, 0.92, 5.25], [9.38, 2.33, 6.52], [5.65, 4.72, 0.64], [5.63, 3.77, 8.75], [6.25, 2.11, 1.32], [9.88, 4.45, 2.59], [10.2, 8.79, 3.35], [2.56, 5.94, 7.73], [1.32, 1.59, 3.07], [2.28, 0.9, 0.86], [4.76, 1.16, 5.38], [6.16, 2.29, 3.74], [5.98, 8.63, 1.69], [4.44, 8.03, 3.69], [0.84, 9.37, 5.46], [0.5, 6.73, 6.6], [2.95, 10.15, 4.22], [5.25, 10.09, 7.45], [9.78, 0.9, 4.5], [9.16, 4.54, 0.25], [5.05, 8.75, 9.76], [7.99, 3.47, 8.24], [1.1, 5.95, 1.34], [7.64, 6.36, 1.56], [7.43, 0.09, 0.43], [6.29, 5.01, 4.57], [2.92, 2.69, 4.41], [8.87, 1.11, 8.85], [6.45, 3.04, 6.28], [2.25, 2.19, 9.04], [4.6, 6.02, 8.99], [10.12, 0.3, 1.47], [0.47, 6.24, 4.22], [3.87, 5.63, 4.31], [6.82, 8.85, 5.94], [3.18, 4.74, 0.68], [6.56, 5.29, 7.2], [4.65, 3.8, 2.71]], "P": [[3.45, 4.02, 8.78], [9.71, 6.8, 2.35], [5.14, 0.27, 0.75], [9.62, 2.32, 2.72], [4.5, 9.22, 5.59], [8.27, 9.53, 4.19], [5.69, 6.88, 0.32], [1.18, 8.78, 7.45], [7.4, 1.42, 7.31], [4.78, 3.48, 4.96], [0.37, 4.37, 6.96], [3.21, 6.36, 2.22], [7.39, 6.62, 5.79], [0.5, 1.16, 9.85], [1.64, 9.82, 2.48], [2.86, 2.81, 1.95], [7.25, 3.48, 10.29], [1.48, 1.2, 5.36]]}}, "density": {"method": "The volume that VASP's r²SCAN gave after the learned potential's quench.", "known_error": "Against 31 measured amorphous metals it was 3% high on average, and its root-mean-square error in a change was 9%.", "g_per_cm3": 8.01}}